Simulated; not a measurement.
{"formula": "K2HgF5", "space_group": "C2/c", "property": "refractive index and optical absorption", "method": {"name": "r²SCAN by independent particles, moved to HSE06's gap, without excitons, local fields, phonons or spin–orbit coupling", "program": "dft", "known_error": "We have no test on magnets, and in our tests on 54 other crystals with direct gaps over 1.2 eV, it missed the refractive index measured below the gap by 3% on average."}, "notes": ["The onsets share the error of HSE06's gap. We have no test on such magnets, and in our tests on 44 magnetic insulators of 3d metals HSE06 missed the measured gap by 0.7 eV on average.", "The remaining notes are on the crystal's structure and ground state.", "r²SCAN can choose the wrong magnetic order, or give one to a crystal that really has none."], "caution": "Some of these results are doubtful; see the notes after them.", "structure": {"cell": {"a": 12.239, "b": 5.912, "c": 8.721, "beta": 110.26}, "sites": [["K", "8f", 0.1663, 0.4607, 0.3338], ["Hg", "4a", 0, 0, 0], ["F", "4e", 0, 0.1577, 0.25], ["F", "8f", 0.13, 0.249, 0.5964], ["F", "8f", 0.1364, 0.2246, 0.034]], "relaxed_in": "r²SCAN", "starting_structure": "a guess, made by putting other elements into another crystal's structure, and relaxing or resizing it with learned potentials"}, "values": {"refractive_index_at_long_wavelengths": 1.61, "electronic_permittivity": 2.59, "refractive_index_at_589_nm": 1.73, "refractive_index_at_589_nm_by_polarisation": {"at 4° from c": 1.39, "nearly perpendicular to the bc plane": 1.79, "nearly perpendicular to the ac plane": 1.96}, "birefringence_at_long_wavelengths": 0.201, "birefringence_at_589_nm": 0.563, "abbe_number": null, "onset_of_direct_absorption_at_1_per_μm_eV": 1.63, "onset_above_band_gap_eV": 0.07, "onset_of_direct_absorption_at_10_per_μm_eV": 2.21, "direct_absorption_at_589_nm_per_μm": 0.78, "efficiency_of_an_ideal_solar_cell_0.5_μm_thick_by_direct_absorption_percent": 17.9}, "ground_state": {"method": "r²SCAN", "program": "dft", "energy_above_hull_meV_per_atom": 0, "magnetic_order": "antiferromagnetic"}, "notes_on_the_results": {"notes": ["Every transition is moved up by 1.15 eV, which makes the least direct gap 1.56 eV, as in HSE06. That is also its band gap, to within 0.02 eV.", "The transition across r²SCAN's least direct gap is forbidden or nearly so: its Kane energy 2|p|²/m is under 0.01 eV. No transition at that point up to 3.0 eV higher has a mean Kane energy of 1 eV.", "Some polarisation reaches 1 per μm at 1.59 eV, and at 2.16 eV all of them do, a spread of 0.57 eV. The first polarisation lies at 3° from c and the last at 35° from c, 38° apart. In between, the strongest absorption falls back to 1.4 per μm, at 2.12 eV.", "Up to 9 eV, the mean ε₂, smoothed by 0.1 eV, has 5 peaks, of which the lowest in energy and the most prominent are 0.62 at 2.2 eV, 1.8 at 3.9 eV, 6.6 at 4.7 eV and 0.81 at 7.9 eV.", "Light of 589 nm lies above the direct gap, so the index there is the real part of a complex one, which we haven't tested and which can change fast with the wavelength. The mean index doesn't rise from 656 nm to 486, where it is 1.65 and 1.61, so it has no Abbe number.", "Sunlight (AM1.5G) offers 27.1 mA/cm² above the band gap of 1.55 eV, of which a film 500 nm thick on a mirror, with no reflection at its front, absorbs 15.7. With only the radiative loss of a perfect absorber with that gap, a film's efficiency would be 17.9%. That is as uncertain as the absorption near the edge.", "The shift exceeds the gap that it corrects, so the strength of the absorption near the edge is uncertain. Where that absorption is strong, the index is uncertain too, even at long wavelengths. In a magnet one shift for all transitions is crude, and those within an ion's own shell, which colour many such crystals, are missing. If p, d or f levels of Hg form a band edge, spin–orbit coupling mixes them, which can brighten a weak or forbidden transition, though not one that parity forbids, and can shrink the spread between polarisations.", "The remaining notes are on the crystal's structure and ground state.", "Learned potentials relaxed some other structures of this formula and put them higher, and DFT didn't calculate them, so one may still be lower.", "The ground state's band edges weren't searched for again with spin–orbit coupling, so its gap with that may be too wide.", "In r²SCAN, a gap as narrow as this crystal's is often half the real one, or less."]}, "run_times": {"this_property": ["HSE06 single point with band energies (32 atoms, 12 k-points, bands at 6 k-points, spin-polarised): 45 s on 16 vCPUs (AMD EPYC).", "r²SCAN single point with independent-particle optics (32 atoms, 120 k-points, 262 bands, k·p interpolation between the k-points, spin-polarised): 8.8 min on 16 vCPUs (Intel Xeon).", "r²SCAN single point with independent-particle optics (32 atoms, 120 k-points, 1 k-point for the optics, 38 empty bands, spin-polarised): 2.2 min on 16 vCPUs (Intel Xeon).", "Together these used 3.1 vCPU-hours."]}}